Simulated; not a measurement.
{"molecule": "MoH(CO)3", "what": "How tricarbonylhydridomolybdenum ionises, takes up an electron and breaks into ions, in the gas", "formula": "C3HMoO3", "ligands": {"CO": "carbonyl"}, "about": "Each species is calculated as one molecule in vacuum, in its lowest form found. Molecules are chosen to fill series, and some have never been made.", "series": ["The ions of MH(CO)3, in the gas", "The ions of Mo(CO)3X, in the gas", "The ions of MoH(CO)ₙ, in the gas", "Ions by the loss of H from MH(CO)3, in the gas", "Ions by the loss of X from Mo(CO)3X, in the gas", "Ions by the loss of H from MoH(CO)ₙ, in the gas", "Ions by the loss of CO from MH(CO)3, in the gas", "Ions by the loss of CO from Mo(CO)3X, in the gas", "Ions by the loss of CO from MoH(CO)ₙ, in the gas"], "method": {"program": "PySCF 2.15.1, with density fitting. Our own code converges most of its orbitals, by direct minimisation, moves the atoms, and does some of its sums in a faster order.", "structures": "Relaxed in ωB97X-D3(BJ) and def2-TZVP (def2-SVP on C and H past 12 atoms), with core potentials beyond Kr, and with diffuse s and p functions for an anion. Differences of its forces gave the harmonic vibrations. Hirshfeld's charges and spins rest on spherical, spin-restricted Hartree–Fock atoms in their ground configurations, with fractional fillings.", "search": "A neutral's shapes, conformers and spins were searched with the learned potential OrbMol-v2, and then with DFT. Each ion was relaxed in its likely spins, first in def2-SVP, from the neutral's structure, from forms that the potential proposed and, with up to 8 atoms, from stretched and bent ones. It's the lowest form that any start reached, even if its bonds changed. Other isomers weren't searched for, and may lie lower.", "energies": "Differences of single points on those structures, with all electrons and scalar relativity (X2C), in x2c-TZVPPall with diffuse s, p and d functions (on H, x2c-TZVPall with a diffuse s). Each electronic state is the lowest found in ωB97X-D3(BJ), and the other methods start from it. Open shells are unrestricted, and so is a singlet where that was found to lower it. The main method is ωB97M-V, whose VV10 term is added after convergence, and B2GP-PLYP is a double hybrid. Each species has the spin that is lowest in ωB97M-V, unless all three other functionals put another lower. PBE0, and r²SCAN more so, tend to spread a hole or an extra electron too widely, which makes such ions too stable. An anion counts only if it holds its electron, in ωB97M-V and at its own structure, since the energy of one that doesn't depends on the basis.", "CCSD(T)": "On BHandHLYP's determinant of the same state, in x2c-QZVPPall with diffuse s to f functions (on H, x2c-TZVPPall with diffuse s and p). The empty orbitals are cut to the natural ones with fillings over about 10⁻⁴, and MP2 adds the rest. The valence is correlated, with the outer core of groups 1 to 12 and the filled d shell of groups 13 and 14. It isn't extrapolated to a complete basis.", "shared_terms": "Every method's value includes the same spin–orbit shift, from two-component X2C with Boettger's screening, in a split-valence basis, with 30% exact and 70% non-collinear Slater exchange, whose spin part is scaled where a transition metal's spin would otherwise change. In tests that scaling itself lowered a state by up to 0.14 eV (2% of an ionisation energy), and which states had it isn't recorded. The shift can also miss much of a degenerate level's lowering, which matters most in small radicals of heavy metals. Adiabatic values and thresholds are for 0 K, with the same unscaled zero-point energies. Vertical ones have none. An affinity is positive where the anion lies below the neutral.", "neutrals_whose_search_was_refined_in_PBE0-D3(BJ)_in_dft": ["MoH(CO)3", "Mo(CO)3", "CO"]}, "checks_against_measurements": ["On 24 measured vertical ionisation energies of transition metals' compounds (d⁰ and d¹⁰ halides and oxides, metallocenes and two carbonyls), ωB97M-V is off by a mean of 0.22 eV (2.3%), which passes the limit of 5% that was set beforehand, as do its trends. It had no case like this one, so this counts as unchecked.", "On 23 measured adiabatic ionisation energies of transition metals' compounds (small oxides, carbonyls, Cp compounds and three monofluorides), ωB97M-V is off by a mean of 0.22 eV (2.9%), which passes the limit of 5% that was set beforehand, as do its trends. It had no case like this one, so this counts as unchecked.", "On 36 measured adiabatic electron affinities of transition metals' compounds (mostly oxides and carbonyls, with only two halides), ωB97M-V is off by a mean of 0.20 eV (9.8%), which passes the limit of 12% that was set beforehand, as do its trends. It had no case like this one, so this counts as unchecked.", "On 14 measured vertical detachment energies (two thirds of them of metal halides' closed-shell anions), ωB97M-V is off by a mean of 0.13 eV (2.7%), but that is too few to judge. It gave no value for 1 more. Its mean signed error is -2.0%, and its largest is 0.22 eV. Its differences between related molecules are 17% off, and 5 of the 5 that are clearly not zero have the right sign. The other methods' mean errors are PBE0-D3(BJ) 11.1% on 14, r²SCAN-D4 15.0% on 14, B2GP-PLYP-D3(BJ) 5.4% on 14, CCSD(T) 1.2% on 14.", "On 16 measured thresholds of dissociative ionisation (of halomethanes, three hydrides and three carbonyls), ωB97M-V is off by a mean of 0.25 eV (2.1%), which passes the limit of 3% that was set beforehand, as do its trends. It had no case like this one, so this counts as unchecked.", "Vertical affinities and the other thresholds have no check of their own."], "check_of_the_search": "120 of these molecules, of up to 25 atoms, were drawn at random and calculated again from other starts, with twice the search. Of 63 main-group ones, 59 kept their ionisation energies and adiabatic affinity within 0.05 eV (about 0.5% of an ionisation energy), and in 1 a value changed by over 0.2 eV or only one search found the ion. Of 57 with a transition metal, 54 kept their ionisation energies and adiabatic affinity within 0.05 eV (about 0.5% of an ionisation energy), and in none a value changed by over 0.2 eV or only one search found the ion.", "check_in_a_second_code": "Psi4 1.11 repeated ωB97M-V's single points for 56 small molecules drawn at random, from its own first guess and with no search for the electronic state. Of 99 adiabatic ionisation energies and affinities, 88 agree within 0.02 eV (about 0.2% of an ionisation energy, or 1% of an affinity), and 9 differ by over 0.1 eV. In 8 of those Psi4's total energies are the higher, as they would be if it stopped in a higher state. The median difference is 0.3 meV. ", "doubts": ["Some of these results are doubtful; see the notes after them."], "ionisation": {"vertical_ionisation_energy": {"eV": {"ωB97M-V": 8.07, "PBE0-D3(BJ)": 8.27, "r²SCAN-D4": 8.32, "B2GP-PLYP-D3(BJ)": 8.25, "CCSD(T)": 8.1}, "agreement": "They agree on its sign, and span 0.25 eV (3% of ωB97M-V's).", "of_which_eV": {"spin–orbit": 0.0}}, "adiabatic_ionisation_energy": {"eV": {"ωB97M-V": 7.09, "PBE0-D3(BJ)": 7.23, "r²SCAN-D4": 7.38, "B2GP-PLYP-D3(BJ)": 7.24, "CCSD(T)": 7.15}, "agreement": "They agree on its sign, and span 0.29 eV (4% of ωB97M-V's).", "of_which_eV": {"zero-point": 0.09, "spin–orbit": 0.0}}, "the_ion's_relaxation_from_the_neutral's_structure_in_ωB97M-V_eV": -1.07, "the_orbital_that_is_emptied_in_ωB97M-V": {"percent_on": {"Mo 4d": 46, "C 2p": 16, "H 1s": 16, "O 2p": 14}, "rms_radius_Å": 1.9, "without_that_electron_it_is_a": "singlet"}}, "attachment": {"vertical_electron_affinity": {"eV": {"ωB97M-V": 2.13, "PBE0-D3(BJ)": 2.23, "r²SCAN-D4": 2.25, "B2GP-PLYP-D3(BJ)": 2.48, "CCSD(T)": 2.39}, "agreement": "They agree on its sign, and span 0.35 eV (16% of ωB97M-V's).", "of_which_eV": {"spin–orbit": 0.0}}, "adiabatic_electron_affinity": {"eV": {"ωB97M-V": 2.77, "PBE0-D3(BJ)": 2.95, "r²SCAN-D4": 3.01, "B2GP-PLYP-D3(BJ)": 3.22, "CCSD(T)": 3.15}, "agreement": "They agree on its sign, and span 0.45 eV (16% of ωB97M-V's).", "of_which_eV": {"zero-point": 0.02, "spin–orbit": 0.0}}, "anion's_vertical_detachment_energy": {"eV": {"ωB97M-V": 3.29, "PBE0-D3(BJ)": 3.35, "r²SCAN-D4": 3.32, "B2GP-PLYP-D3(BJ)": 3.6, "CCSD(T)": 3.55}, "agreement": "They agree on its sign, and span 0.31 eV (9% of ωB97M-V's).", "of_which_eV": {"spin–orbit": 0.0}}, "the_ion's_relaxation_from_the_neutral's_structure_in_ωB97M-V_eV": -0.62, "the_extra_electron's_orbital_in_the_relaxed_anion_in_ωB97M-V": {"percent_on": {"Mo 4d": 29, "O 2p": 22, "C 2p": 18, "H 1s": 15, "Mo 5s": 12, "beyond the free atoms' filled and partly filled shells": 4}, "rms_radius_Å": 2.1, "without_that_electron_it_is_a": "doublet"}}, "breaking": {"a_threshold_is": "The least energy that an electron has to bring, for two parts at rest in their lowest forms. An ion can appear later than that, since no barrier or rate of breaking is calculated, and attachment happens only at the molecule's resonances, which aren't calculated either. A negative threshold means that the step gives out energy. To break a bond into neutrals or an ion pair, an electron usually has to excite the molecule first, which can take several eV more than the energy given. Only the breaks that are listed were calculated, and another, such as one within a ligand or the loss of H2 or HX, may need less.", "breaks": [{"parts": [{"species": "Mo(CO)3", "name": "tricarbonylmolybdenum", "spins": {"Mo(CO)3": "singlet", "Mo(CO)3⁺": "doublet", "Mo(CO)3⁻": "doublet"}, "in_ωB97M-V_eV": {"adiabatic ionisation energy": 7.71, "adiabatic electron affinity": 1.08}}, {"species": "H", "name": "hydrogen atom", "spins": {"H": "doublet", "H⁺": "singlet", "H⁻": "singlet"}, "in_ωB97M-V_eV": {"adiabatic ionisation energy": 13.45, "adiabatic electron affinity": 0.76}}], "thresholds": [{"bond dissociation energy at 0 K": "MoH(CO)3 → Mo(CO)3 + H", "eV": {"ωB97M-V": 1.86, "PBE0-D3(BJ)": 1.66, "r²SCAN-D4": 1.72, "B2GP-PLYP-D3(BJ)": 1.51, "CCSD(T)": 1.66}, "agreement": "They agree on its sign, and span 0.35 eV (19% of ωB97M-V's).", "of_which_eV": {"zero-point": -0.13, "spin–orbit": 0.0}}, {"dissociative ionisation": "e⁻ + MoH(CO)3 → Mo(CO)3⁺ + H + 2 e⁻", "eV": {"ωB97M-V": 9.57, "PBE0-D3(BJ)": 9.73, "r²SCAN-D4": 9.92, "B2GP-PLYP-D3(BJ)": 9.76, "CCSD(T)": 9.74}, "agreement": "They agree on its sign, and span 0.35 eV (4% of ωB97M-V's).", "of_which_eV": {"zero-point": -0.15, "spin–orbit": 0.0}, "dissociation_energy_of_MoH(CO)3⁺_into_these_in_ωB97M-V_eV": 2.48}, {"dissociative ionisation": "e⁻ + MoH(CO)3 → Mo(CO)3 + H⁺ + 2 e⁻", "eV": {"ωB97M-V": 15.31, "PBE0-D3(BJ)": 15.29, "r²SCAN-D4": 15.32, "B2GP-PLYP-D3(BJ)": 15.08, "CCSD(T)": 15.26}, "agreement": "They agree on its sign, and span 0.24 eV (2% of ωB97M-V's).", "of_which_eV": {"zero-point": -0.13, "spin–orbit": 0.0}, "dissociation_energy_of_MoH(CO)3⁺_into_these_in_ωB97M-V_eV": 8.21}, {"dissociative attachment": "e⁻ + MoH(CO)3 → Mo(CO)3⁻ + H", "eV": {"ωB97M-V": 0.78, "PBE0-D3(BJ)": 0.38, "r²SCAN-D4": 0.36, "B2GP-PLYP-D3(BJ)": 0.17, "CCSD(T)": 0.3}, "agreement": "They agree on its sign, and span 0.61 eV (78% of ωB97M-V's).", "of_which_eV": {"zero-point": -0.14, "spin–orbit": 0.0}, "dissociation_energy_of_MoH(CO)3⁻_into_these_in_ωB97M-V_eV": 3.55}, {"dissociative attachment": "e⁻ + MoH(CO)3 → Mo(CO)3 + H⁻", "eV": {"ωB97M-V": 1.09, "PBE0-D3(BJ)": 1.07, "r²SCAN-D4": 1.04, "B2GP-PLYP-D3(BJ)": 1.0, "CCSD(T)": 0.94}, "agreement": "They agree on its sign, and span 0.15 eV (14% of ωB97M-V's).", "of_which_eV": {"zero-point": -0.13, "spin–orbit": 0.0}, "dissociation_energy_of_MoH(CO)3⁻_into_these_in_ωB97M-V_eV": 3.87}, {"ion pair": "e⁻ + MoH(CO)3 → Mo(CO)3⁺ + H⁻ + e⁻", "eV": {"ωB97M-V": 8.81, "PBE0-D3(BJ)": 9.15, "r²SCAN-D4": 9.24, "B2GP-PLYP-D3(BJ)": 9.25, "CCSD(T)": 9.02}, "agreement": "They agree on its sign, and span 0.44 eV (5% of ωB97M-V's).", "of_which_eV": {"zero-point": -0.15, "spin–orbit": 0.0}}]}, {"parts": [{"species": "MoH(CO)2", "name": "dicarbonylhydridomolybdenum", "spins": {"MoH(CO)2": "doublet", "MoH(CO)2⁺": "triplet", "MoH(CO)2⁻": "triplet"}, "in_ωB97M-V_eV": {"adiabatic ionisation energy": 7.27, "adiabatic electron affinity": 1.52}}, {"species": "CO", "name": "carbon monoxide", "spins": {"CO": "singlet", "CO⁺": "doublet"}, "in_ωB97M-V_eV": {"adiabatic ionisation energy": 14.21}, "notes": ["No form of CO⁻ was found that holds its electron and lies less than 1 eV above CO, in ωB97X-D3(BJ) and without zero-point energy."]}], "thresholds": [{"bond dissociation energy at 0 K": "MoH(CO)3 → MoH(CO)2 + CO", "eV": {"ωB97M-V": 1.37, "PBE0-D3(BJ)": 1.65, "r²SCAN-D4": 1.73, "B2GP-PLYP-D3(BJ)": 1.55, "CCSD(T)": 1.39}, "agreement": "They agree on its sign, and span 0.36 eV (26% of ωB97M-V's).", "of_which_eV": {"zero-point": -0.07, "spin–orbit": 0.0}}, {"dissociative ionisation": "e⁻ + MoH(CO)3 → MoH(CO)2⁺ + CO + 2 e⁻", "eV": {"ωB97M-V": 8.65, "PBE0-D3(BJ)": 9.16, "r²SCAN-D4": 9.38, "B2GP-PLYP-D3(BJ)": 9.18, "CCSD(T)": 8.91}, "agreement": "They agree on its sign, and span 0.73 eV (8% of ωB97M-V's).", "of_which_eV": {"zero-point": -0.07, "spin–orbit": 0.0}, "dissociation_energy_of_MoH(CO)3⁺_into_these_in_ωB97M-V_eV": 1.55}, {"dissociative ionisation": "e⁻ + MoH(CO)3 → MoH(CO)2 + CO⁺ + 2 e⁻", "eV": {"ωB97M-V": 15.59, "PBE0-D3(BJ)": 15.63, "r²SCAN-D4": 15.57, "B2GP-PLYP-D3(BJ)": 15.57, "CCSD(T)": 15.39}, "agreement": "They agree on its sign, and span 0.24 eV (2% of ωB97M-V's).", "of_which_eV": {"zero-point": -0.07, "spin–orbit": 0.0}, "dissociation_energy_of_MoH(CO)3⁺_into_these_in_ωB97M-V_eV": 8.49}, {"dissociative attachment": "e⁻ + MoH(CO)3 → MoH(CO)2⁻ + CO", "eV": {"ωB97M-V": -0.15, "PBE0-D3(BJ)": 0.04, "r²SCAN-D4": 0.11, "B2GP-PLYP-D3(BJ)": -0.11, "CCSD(T)": -0.31}, "agreement": "They disagree on its sign, and span 0.42 eV (280% of ωB97M-V's).", "of_which_eV": {"zero-point": -0.13, "spin–orbit": 0.0}, "dissociation_energy_of_MoH(CO)3⁻_into_these_in_ωB97M-V_eV": 2.62}, {"ion pair": "e⁻ + MoH(CO)3 → MoH(CO)2⁻ + CO⁺ + e⁻", "eV": {"ωB97M-V": 14.06, "PBE0-D3(BJ)": 14.01, "r²SCAN-D4": 13.94, "B2GP-PLYP-D3(BJ)": 13.91, "CCSD(T)": 13.69}, "agreement": "They agree on its sign, and span 0.37 eV (3% of ωB97M-V's).", "of_which_eV": {"zero-point": -0.13, "spin–orbit": 0.0}}]}], "notes": ["In ωB97M-V the lowest dissociative ionisation here is e⁻ + MoH(CO)3 → MoH(CO)2⁺ + CO + 2 e⁻, at 8.65 eV. It's the lowest in the other methods too.", "In ωB97M-V the lowest dissociative attachment here is e⁻ + MoH(CO)3 → MoH(CO)2⁻ + CO, at -0.15 eV. It's the lowest in the other methods too."]}, "structures": [{"species": "MoH(CO)3", "spin": "doublet", "⟨S²⟩_in_ωB97M-V": 0.76, "in_ωB97X-D3(BJ)": {"parts": [{"part": "Mo", "count": 1, "Hirshfeld_charge_e": 0.44, "Hirshfeld_spin": 0.57}, {"part": "H", "count": 1, "distances_Å": {"Mo–H": 1.771}, "Hirshfeld_charge_e": -0.16, "Hirshfeld_spin": 0.08}, {"part": "CO", "count": 1, "distances_Å": {"Mo–C": 1.968}, "Hirshfeld_charge_e": -0.09, "Hirshfeld_spin": 0.17}, {"part": "CO", "count": 1, "distances_Å": {"Mo–C": 1.922}, "Hirshfeld_charge_e": -0.1, "Hirshfeld_spin": 0.0}, {"part": "CO", "count": 1, "distances_Å": {"Mo–C": 1.98}, "Hirshfeld_charge_e": -0.09, "Hirshfeld_spin": 0.17}], "angles_degrees": {"C–Mo–C": [83, 92], "C–Mo–H": [80, 128, 133]}, "zero_point_energy_eV": 0.822, "harmonic_wavenumbers_cm⁻¹": "81 85 104 150 343 357 424 443 478 519 526 555 608 636 1732 2042 2048 2136", "atoms_Å": "Mo 0.000 0.000 0.000; H -1.566 0.498 -0.659; C 1.191 1.008 1.200; O 1.860 1.671 1.851; C 0.580 1.309 -1.283; O 0.946 2.089 -2.037; C 1.503 -1.054 -0.743; O 2.350 -1.618 -1.267"}}, {"species": "MoH(CO)3⁺", "spin": "singlet", "spins_relaxed": ["singlet", "triplet", "quintet"], "electronic_energies_of_other_low_spins_over_this_one_eV": {"triplet": {"ωB97M-V": 0.27, "PBE0-D3(BJ)": 0.5, "r²SCAN-D4": 0.54, "B2GP-PLYP-D3(BJ)": 0.52}}, "starts_relaxed": {"by the learned potential": 60, "by DFT": 19}, "in_ωB97X-D3(BJ)": {"parts": [{"part": "Mo", "count": 1, "Hirshfeld_charge_e": 0.76}, {"part": "H", "count": 1, "distances_Å": {"Mo–H": 1.652}, "Hirshfeld_charge_e": 0.02}, {"part": "CO", "count": 3, "distances_Å": {"Mo–C": 1.967}, "Hirshfeld_charge_e": 0.07}], "angles_degrees": {"C–Mo–C": [79, 103], "C–Mo–H": [61, 112]}, "zero_point_energy_eV": 0.914, "harmonic_wavenumbers_cm⁻¹": "102 107 111 391 398 417 418 450 451 555 580 596 765 783 2031 2172 2176 2234", "atoms_Å": "Mo 0.000 0.000 0.000; H 1.557 0.150 0.530; C 0.448 1.481 1.214; O 0.703 2.327 1.919; C -1.256 -0.350 1.483; O -1.955 -0.549 2.348; C 0.863 -1.547 0.855; O 1.356 -2.432 1.355"}}, {"species": "MoH(CO)3⁻", "spin": "singlet", "spins_relaxed": ["singlet", "triplet", "quintet"], "starts_relaxed": {"by the learned potential": 44, "by DFT": 12}, "in_ωB97X-D3(BJ)": {"parts": [{"part": "Mo", "count": 1, "Hirshfeld_charge_e": 0.2}, {"part": "H", "count": 1, "distances_Å": {"Mo–H": 1.913}, "Hirshfeld_charge_e": -0.29}, {"part": "CO", "count": 3, "distances_Å": {"Mo–C": 1.905}, "Hirshfeld_charge_e": -0.3}], "angles_degrees": {"C–Mo–C": [83], "C–Mo–H": [130]}, "zero_point_energy_eV": 0.803, "harmonic_wavenumbers_cm⁻¹": "89 91 106 233 235 437 450 451 537 538 538 679 679 708 1401 1885 1885 2009", "atoms_Å": "Mo 0.000 0.000 0.000; H -1.882 -0.331 0.104; C 1.204 0.597 1.350; O 1.947 0.964 2.175; C 0.970 1.220 -1.095; O 1.574 1.967 -1.762; C 1.426 -1.184 -0.440; O 2.308 -1.903 -0.708"}}], "notes_on_the_results": {"doubts": ["ωB97M-V is 0.48 eV from CCSD(T) for e⁻ + MoH(CO)3 → Mo(CO)3⁻ + H (and over 0.35 eV for the adiabatic electron affinity and 1 more threshold), so the main value is unsure.", "The quintet of MoH(CO)2⁺ lies too close to its triplet to be sure of its spin.", "The methods disagree on the spin of MoH(CO)2⁻: the singlet is lower in B2GP-PLYP-D3(BJ), by up to 0.16 eV. The relaxed MoH(CO)2⁻ is taken as the triplet in every method."]}, "run_times": ["ωB97X-D3(BJ) relaxations of a neutral species, with its vibrations, and its single points in four functionals and with spin–orbit coupling, and its ions at that structure, its Hartree–Fock orbitals and its dipole in small fields, in PySCF, 2 runs (7 to 8 atoms): 567 to 1,374 s each on 8 vCPUs (AMD EPYC, Intel Xeon).", "CCSD(T) in a quadruple-zeta basis, in PySCF, 18 runs (6 to 8 atoms): 181 to 4,331 s each on 16 vCPUs (AMD EPYC, Intel Xeon).", "search over the ions' shapes, conformers and spins, with the learned potential OrbMol-v2, 3 runs (6 to 8 atoms): 32 to 72 s each on 4 vCPUs (AMD EPYC).", "ωB97X-D3(BJ) relaxations of a cation, with its vibrations, and its single points in four functionals and with spin–orbit coupling, in PySCF, 2 runs (7 to 8 atoms): 955 to 1,828 s each on 8 vCPUs (AMD EPYC, Intel Xeon).", "ωB97X-D3(BJ) relaxations of an anion, with its vibrations, and its single points in four functionals and with spin–orbit coupling, in PySCF, 2 runs (7 to 8 atoms): 1,039 to 1,132 s each on 8 vCPUs (AMD EPYC).", "ωB97X-D3(BJ) relaxations of a neutral species, with its vibrations, and its single points in four functionals and with spin–orbit coupling, and its ions at that structure, its Hartree–Fock orbitals and its dipole in small fields, in PySCF, 3 runs (1 to 6 atoms): 6 to 1,464 s each on 4 vCPUs (AMD EPYC, Intel Xeon).", "CCSD(T) in a quadruple-zeta basis, in PySCF, 5 runs (1 to 2 atoms): 4 to 11 s each on 4 vCPUs (AMD EPYC).", "ωB97X-D3(BJ) relaxations of a cation, with its vibrations, and its single points in four functionals and with spin–orbit coupling, in PySCF, 3 runs (1 to 6 atoms): 4 to 1,114 s each on 4 vCPUs (AMD EPYC, Intel Xeon).", "ωB97X-D3(BJ) relaxations of an anion, with its vibrations, and its single points in four functionals and with spin–orbit coupling, in PySCF, 2 runs (1 to 6 atoms): 4 to 1,681 s each on 4 vCPUs (AMD EPYC).", "search over shapes, conformers and spins, with the learned potential OrbMol-v2 (6 atoms): 27 s on 4 vCPUs (Intel Xeon).", "ωB97X-D3(BJ) relaxations of an anion, in PySCF (2 atoms): 14 s on 4 vCPUs (AMD EPYC)."]}